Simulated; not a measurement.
{"formula": "Tb2Co(SO4)2(TeO3)2", "space_group": "P-1", "property": "band gap and magnetic moments under pressure", "method": {"name": "r²SCAN+U (U = 2.3 eV on Co), from cells of slightly less and more volume with the shape and atoms relaxed, at 0 K", "program": "our DFT code", "known_error": "In our tests of r²SCAN on nine mostly stiff crystals without moments, the gap's dE/d ln V was on average 1.0 eV from the measured one and its dE/dP 7 meV per GPa, though a soft crystal's error per GPa can be many times that, and those tests say nothing of a magnet's slopes; none of those tests used our PAW files with 4f in the core."}, "notes": ["The slopes leave out spin–orbit coupling, which can change them.", "The remaining notes are on the crystal's structure and ground state.", "Tb is calculated as trivalent, with its 4f electrons held in the core, so their moment and levels are left out. Its PAW file is pslibrary's, regenerated with an added f projector that was set by agreement with VASP.", "Tb's filled 4f level can really lie above the anions' bands, and narrow the gap greatly.", "VASP's runs for spin–orbit coupling didn't start from the ground state's filling of the orbitals, and with a U they may have ended in others.", "In our tests on oxides, the gap in r²SCAN with a U missed measured ones by 0.5 eV on average, and was about as often too wide as too narrow.", "The ground state's values with spin–orbit coupling are our DFT code's without it, plus the changes that VASP finds in r²SCAN+U, since our DFT code can't add it with our PAW files that hold 4f electrons in the core.", "r²SCAN+U can choose the wrong magnetic order, or give one to a crystal that really has none."], "caution": "The crystal's structure or ground state is in some doubt; see the notes after the results.", "structure": {"cell": {"a": 5.269, "b": 7.822, "c": 8.103, "alpha": 64.55, "beta": 72.84, "gamma": 85.87}, "sites": [["Tb", "2i", 0.0797, 0.251, 0.5181], ["Co", "1a", 0, 0, 0], ["Te", "2i", 0.4846, 0.727, 0.161], ["S", "2i", 0.2336, 0.7542, 0.7496], ["O", "2i", 0.0962, 0.593, 0.7558], ["O", "2i", 0.1288, 0.7745, 0.9292], ["O", "2i", 0.1785, 0.924, 0.5868], ["O", "2i", 0.2511, 0.5608, 0.3955], ["O", "2i", 0.2524, 0.9222, 0.1687], ["O", "2i", 0.2764, 0.1938, 0.7498], ["O", "2i", 0.4784, 0.2694, 0.2858]], "relaxed_in": "r²SCAN+U (U = 2.3 eV on Co)", "starting_structure": "a calculated one from the Materials Project"}, "values": {"gap_slope_with_pressure_meV_per_GPa": null, "gap_slope_with_log_volume_eV": null, "least_direct_gap_slope_with_log_volume_eV": null, "log_moment_slope_with_log_volume": null, "hydrostatic_bulk_modulus_GPa": null}, "ground_state": {"method": "r²SCAN+U", "program": "our DFT code", "energy_above_hull_meV_per_atom": 0, "band_gap_eV": 3.66, "band_gap_with_spin_orbit_eV": 3.65, "magnetic_order_without_4f_moments": "ferromagnetic", "kind_of_order_is_decided_in_this_method": false}, "notes_on_the_results": {"notes": ["Under pressure the structure rearranges, with atoms moving by up to 0.13 Å, so the numbers that follow may be far off, and don't count as results. With 2% less and more volume (steps of 0.02 in ln V), and the shape and atoms relaxed, in the same magnetic order, the pressure changes by +1.01 and −0.83 GPa, which is a bulk modulus of 46.1 GPa. Each 1% of volume changes a by 0.37%, b by 0.18% and c by 0.30%, and the angles too. The r²SCAN+U gap changes by −33 meV when squeezed and by +34 meV when stretched, so dE/d ln V is 1.67 eV and dE/dP is −36.2 meV per GPa. The least direct gap changes by −41 meV when squeezed and by +38 meV when stretched, so its dE/d ln V is 1.96 eV and its dE/dP is −42.5 meV per GPa. The integral of the spin density's size, which is 0.15 μB per atom, changes by +0.02% when squeezed and by −0.02% when stretched, so d ln m/d ln V is −0.01. The net moment doesn't change.", "The remaining notes are on the crystal's structure and ground state.", "The magnetic order is undecided, since the lowest states are too close to rank with confidence.", "The gap depends on the order: in r²SCAN+U and on the same k-points, another state, with opposed spins and no net moment, has a gap that is 0.06 eV wider."]}, "run_times": {"this_property": ["Our DFT code, r²SCAN+U relaxation in a fixed cell, 11 runs (21 atoms, 140 k-points, spin-polarised): from 84 s (4 steps) to 3.1 min (6 steps) on 16 vCPUs (AMD EPYC), summing to 26 min.", "Our DFT code, r²SCAN+U single point with band energies, 3 runs (21 atoms, 140 k-points, spin-polarised): from 42 s to 52 s (both of those: bands at 67 k-points) on 16 vCPUs (AMD EPYC), summing to 2.3 min.", "Together these used 7.5 vCPU-hours."]}}